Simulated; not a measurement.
{"subject": "A step of wet etching: the Si–O bond of SiF₃–OSiH₃, attacked in water by HF with H₃O⁺, with 3 further water molecules", "context": "The cluster is a free molecule that stands for one site of SiO₂, with no lattice to hold it. The etchant is met in acidified HF. Clusters and etchants are crossed systematically, so this needn't be a workable etch, and one step's rate isn't a film's etch rate.", "cluster_smiles": "F[Si:1](F)(F)[O:2][SiH3]", "etchant_smiles": "[FH:3].[OH3+]", "numbered_atoms": "1 is the centre, 2 leaves it, and 3 or an atom like it attacks. Protons on N, O, S and halogens are free to move, so the names are of the starting forms.", "total_charge": 1, "method": {"search": "A learned potential (OrbMol-v2), with a correction for the solvent that we fitted to DFT, searched at random for the complexes, intermediates and saddles, with protons passing directly or by way of the other molecules. It kept only paths on which the named etchant breaks the named bond, though a water may bind the centre too, and which leave the cluster's other bonds whole. So an attack by another of the molecules, on another bond or on a capping group may be faster. Most of that search ran on a quicker network that we taught to copy the potential, which then refined the lowest. All structures are closed shells, so no path by way of radicals, or of the solid's own electrons and holes, was searched.", "structures_and_vibrations": "B3LYP-D4 in PySCF, in a C-PCM continuum of water with SMD's radii (but at least 2 Å for metals), then converged the lowest candidates, followed each saddle downhill to both its ends by relaxations in short steps, and gave the vibrations, by differences of its forces. Its basis is def2-SVP on H to F, and def2-TZVP on heavier atoms without the main groups' f functions, with diffuse functions on N, chalcogens and halogens. Every structure, vibration and energy here is from DFT or beyond. ", "energies": "Final energies are single points by PySCF, in the def2-TZVPD basis with density fitting, in SMD's continuum of water at 25 °C, with SMD18's radii for Br and I and at least 2 Å for each metal. Elements past Kr have def2's scalar-relativistic core potentials, and there is no other relativity, no spin–orbit coupling and no counterpoise correction. The second continuum is C-PCM, with 1.2 times the van der Waals radii (1.32 Å for H, and at least 2.4 Å for metals) and no surface tensions. The values in a vacuum are on the same structures. There most ions with two or more negative charges don't bind their last electrons, which only the basis holds in. CCSD(T) is a composite estimate of its basis limit in a vacuum, with ωB97M-V's solvation energy added: Hartree–Fock in quadruple zeta, MP2's correlation extrapolated from triple and quadruple zeta (both by PySCF), and Psi4's DLPNO-CCSD(T) less its local MP2 in triple zeta, with its normal cut-offs, but for a tight one on pairs and looser ones on triples. The bases are jun-cc-pV(n+d)Z for H, B to F and Al to Cl, cc-pwCVnZ for the d block, and aug-cc-pwCVnZ less its highest diffuse shell for the heavier p block, with core potentials from Cu on. The d block's outer cores and the heavier p block's d shells are correlated, and other cores are frozen. On 14 small reactions of ours, the local approximation was 0.014 eV (0.6% of their mean size) from canonical CCSD(T) on average, and at most 0.04 eV (3%), and bound every complex a little too weakly. ωB97M-V was repeated in def2-QZVPPD, as a check of the basis. Psi4 repeated ωB97M-V as a second code, with PCMSolver's IEF-PCM on the same spheres, in the median of five tilings. It began from PySCF's orbitals in a small basis, and took from PySCF SMD's surface tensions and any core potentials' integrals.", "charges_and_bond_orders": "Charges, Wiberg's bond orders (both in intrinsic atomic orbitals) and frontier levels are ωB97M-V's in SMD. Atoms are numbered by their lines in that point's own structure, and angles are in degrees.", "free_energies": "A free energy adds to each method's energy the zero-point and thermal terms of a rigid rotor and harmonic oscillator, with Grimme's free-rotor entropy for soft modes, at 1 mol/L. Each state is the lowest arrangement that was found for it, with no symmetry number or entropy of conformers, so values are for one bond. Changes of conformer and of hydrogen bonds, the moves of protons away from an intermediate's centre or within the reactants' and products' complexes, and a metal's uptake of water are all taken to be fast.", "barriers_and_rates": "The barrier is the largest rise in free energy along the path, from the separate reactants, their complex, or any intermediate that is reached before that rise's top. B3LYP-D4, with estimated thermal terms, judges which minima off the path are so reached. But where such a minimum seemed deep enough to raise the barrier, and its way in lay within about 30 kJ/mol of that top, ωB97M-V at 25 °C settles it for all methods. Every method's barrier is along the path that is lowest by ωB97M-V, which needn't be its own lowest. Rates are Eyring's, with no tunnelling or recrossing. The continuum is that of pure water at 25 °C at every temperature, which is a rough stand-in for a hot or concentrated bath, and its own entropy is counted in the energy. Bringing molecules together costs a gas's entropy here, so a barrier from the separate reactants probably grows too fast with temperature, by roughly 15 kJ/mol in 100 K, and these rates give no reliable activation energy."}, "known_errors": "These calculations missed their check against measurements, in every method. On 31 measured rates of molecules in water, ωB97M-V's barriers are 13 kJ/mol (17%) off on average, which is over a hundredfold in rate. It orders 49 of 53 clearly different pairs of molecules' rates rightly, but its differences are about as far off as the measured ones are large. Against 19 etch rates of Si, Ge and their compounds, each taken as one site's barrier, it's 27 kJ/mol (30%) off, and orders only 16 of 21 clear pairs rightly, so it doesn't predict selectivities. Its 22 activation energies are 30 kJ/mol (51%) too low on average. No molecule tested an oxidation, fluoride's attack on Si, or any bond of Si or Ge but Si–O, and nothing tested HfO₂, ZrO₂, a low-k film or any III–V compound but AlN. For Si–O bonds, ωB97M-V's barriers are 13 kJ/mol (19%) too high on average for four methylsiloxanes with H₃O⁺ and OH⁻, but 30 (30%) too low against six etch rates of silica. In our own tests, three new searches in place of the one, with an earlier and less thorough way of following them up, moved 102 barriers by 4 kJ/mol (6%) on average, 13 of them by over 10, and by at most 26. Converging and vibrating the structures again in a triple-zeta basis on every atom moved 21 smaller cases' barriers by 1.2 kJ/mol (1.4%) on average, and by at most 4. The forces leave out the grid's response. Adding it, on a finer grid, moved 34 structures' free energies by 0.3 kJ/mol on average (0.4% of a typical barrier), and by at most 3.", "separate_reactants": {"about": "The zero of every level is the cluster alone at 1 mol/L, and the etchant together with its waters at 1 mol/L, each in the continuum. That leaves out the coming together of HF and H₃O⁺ from a dilute bath, whose free energy is +21 kJ/mol by ωB97M-V at 1 mol/L, from three waters round each.", "cluster": {"centre": "Si2", "centre's_charge": 2.16, "centre's_neighbours": [{"atoms": "Si2–O5", "group": "O(Si), which leaves", "length_ang": 1.569, "bond_order": 0.81, "charge": -1.02, "hydrogen_bonds_accepted": 0}, {"atoms": "Si2–F1", "group": "F", "length_ang": 1.585, "bond_order": 0.66, "charge": -0.57, "hydrogen_bonds_accepted": 0, "angle_from_the_leaving_atom": 112}, {"atoms": "Si2–F3", "group": "F", "length_ang": 1.586, "bond_order": 0.66, "charge": -0.57, "hydrogen_bonds_accepted": 0, "angle_from_the_leaving_atom": 112}, {"atoms": "Si2–F4", "group": "F", "length_ang": 1.586, "bond_order": 0.66, "charge": -0.57, "hydrogen_bonds_accepted": 0, "angle_from_the_leaving_atom": 112}], "highest_filled_eV": -11.712, "lowest_empty_eV": 0.612}, "etchant_with_its_waters": {"molecules": "HF + H₃O⁺ + 3 H₂O", "highest_filled_eV": -12.274, "imaginary_modes_counted_as_real_per_cm": ["30i"]}}, "mechanism": "associative: the centre takes a new group, and the bond breaks afterwards", "lowest_path_found": [{"point": "the reactants' complex", "molecules": "Si₂H₃OF₃ + HF + H₃O⁺ + 3 H₂O", "free_energy_at_25_C_kJ_per_mol": {"ωB97M-V": 25.1, "PBE0-D3(BJ)": 29.5, "r²SCAN-D4": 25.1, "LC-ωPBE-D3(BJ)": 28.2, "CCSD(T)": 27.8, "ωB97M-V in C-PCM": 37.3}, "energy_without_thermal_terms_by_ωB97M-V_kJ_per_mol": -31.5, "centre": "Si2", "centre's_charge": 2.13, "centre's_neighbours": [{"atoms": "Si2–O5", "group": "O(Si), which leaves", "length_ang": 1.575, "bond_order": 0.81, "charge": -1.02, "hydrogen_bonds_accepted": 0}, {"atoms": "Si2–F1", "group": "F", "length_ang": 1.584, "bond_order": 0.66, "charge": -0.56, "hydrogen_bonds_accepted": 0, "angle_from_the_leaving_atom": 113}, {"atoms": "Si2–F3", "group": "F", "length_ang": 1.588, "bond_order": 0.66, "charge": -0.57, "hydrogen_bonds_accepted": 0, "angle_from_the_leaving_atom": 110}, {"atoms": "Si2–F4", "group": "F", "length_ang": 1.585, "bond_order": 0.66, "charge": -0.56, "hydrogen_bonds_accepted": 0, "angle_from_the_leaving_atom": 114}]}, {"point": "saddle 1", "what": "Between the two ends of its descents, Si2–F7 forms and H24 moves from O11 to O9.", "unstable_mode_per_cm": "153i", "that_mode_mostly_changes": ["Si2–F7"], "free_energy_at_25_C_kJ_per_mol": {"ωB97M-V": 37.6, "PBE0-D3(BJ)": 43.3, "r²SCAN-D4": 36.6, "LC-ωPBE-D3(BJ)": 42.3, "CCSD(T)": 46.7, "ωB97M-V in C-PCM": 52.2}, "energy_without_thermal_terms_by_ωB97M-V_kJ_per_mol": -27.3, "centre": "Si2", "centre's_charge": 2.09, "centre's_neighbours": [{"atoms": "Si2–O5", "group": "O(Si), which leaves", "length_ang": 1.596, "bond_order": 0.78, "charge": -1.02, "hydrogen_bonds_accepted": 0}, {"atoms": "Si2–F1", "group": "F", "length_ang": 1.617, "bond_order": 0.61, "charge": -0.6, "hydrogen_bonds_accepted": 0, "angle_from_the_leaving_atom": 102}, {"atoms": "Si2–F3", "group": "F", "length_ang": 1.594, "bond_order": 0.65, "charge": -0.57, "hydrogen_bonds_accepted": 0, "angle_from_the_leaving_atom": 119}, {"atoms": "Si2–F4", "group": "F", "length_ang": 1.595, "bond_order": 0.64, "charge": -0.57, "hydrogen_bonds_accepted": 0, "angle_from_the_leaving_atom": 118}, {"atoms": "Si2–F7", "group": "F", "length_ang": 2.27, "bond_order": 0.18, "charge": -0.57, "hydrogen_bonds_accepted": 2, "angle_from_the_leaving_atom": 82}], "other_changing_bonds": [{"atoms": "O9–H24", "length_ang": 1.408, "bond_order": 0.26}, {"atoms": "O11–H24", "length_ang": 1.072, "bond_order": 0.57}]}, {"point": "intermediate 1", "what": "an adduct", "molecules": "Si₂H₃OF₄⁻ + 2 H₃O⁺ + 2 H₂O", "free_energy_at_25_C_kJ_per_mol": {"ωB97M-V": 20.9, "PBE0-D3(BJ)": 28.4, "r²SCAN-D4": 22.4, "LC-ωPBE-D3(BJ)": 26.5, "CCSD(T)": 27.5, "ωB97M-V in C-PCM": 43.7}, "energy_without_thermal_terms_by_ωB97M-V_kJ_per_mol": -52.5, "centre": "Si2", "centre's_charge": 2.06, "centre's_neighbours": [{"atoms": "Si2–O5", "group": "O(Si), which leaves", "length_ang": 1.673, "bond_order": 0.65, "charge": -0.99, "hydrogen_bonds_accepted": 1}, {"atoms": "Si2–F1", "group": "F", "length_ang": 1.68, "bond_order": 0.53, "charge": -0.62, "hydrogen_bonds_accepted": 0, "angle_from_the_leaving_atom": 92}, {"atoms": "Si2–F3", "group": "F", "length_ang": 1.635, "bond_order": 0.59, "charge": -0.58, "hydrogen_bonds_accepted": 1, "angle_from_the_leaving_atom": 120}, {"atoms": "Si2–F4", "group": "F", "length_ang": 1.624, "bond_order": 0.62, "charge": -0.59, "hydrogen_bonds_accepted": 0, "angle_from_the_leaving_atom": 121}, {"atoms": "Si2–F7", "group": "F", "length_ang": 1.712, "bond_order": 0.49, "charge": -0.59, "hydrogen_bonds_accepted": 1, "angle_from_the_leaving_atom": 90}], "imaginary_modes_counted_as_real_per_cm": ["3i"]}, {"point": "saddle 2", "what": "Between the two ends of its descents, H15 moves from O9 to O5.", "unstable_mode_per_cm": "435i", "that_mode_mostly_changes": ["O9–H15", "O5–H15"], "free_energy_at_25_C_kJ_per_mol": {"ωB97M-V": 35.2, "PBE0-D3(BJ)": 40.1, "r²SCAN-D4": 33.2, "LC-ωPBE-D3(BJ)": 38.9, "CCSD(T)": 41.8, "ωB97M-V in C-PCM": 54.1}, "energy_without_thermal_terms_by_ωB97M-V_kJ_per_mol": -30.9, "centre": "Si2", "centre's_charge": 2.08, "centre's_neighbours": [{"atoms": "Si2–O5", "group": "OH(Si), which leaves", "length_ang": 1.803, "bond_order": 0.49, "charge": -0.9, "hydrogen_bonds_accepted": 0}, {"atoms": "Si2–F1", "group": "F", "length_ang": 1.656, "bond_order": 0.58, "charge": -0.62, "hydrogen_bonds_accepted": 0, "angle_from_the_leaving_atom": 178}, {"atoms": "Si2–F3", "group": "F", "length_ang": 1.626, "bond_order": 0.6, "charge": -0.58, "hydrogen_bonds_accepted": 0, "angle_from_the_leaving_atom": 88}, {"atoms": "Si2–F4", "group": "F", "length_ang": 1.619, "bond_order": 0.61, "charge": -0.59, "hydrogen_bonds_accepted": 0, "angle_from_the_leaving_atom": 88}, {"atoms": "Si2–F7", "group": "F", "length_ang": 1.635, "bond_order": 0.58, "charge": -0.57, "hydrogen_bonds_accepted": 1, "angle_from_the_leaving_atom": 90}], "other_changing_bonds": [{"atoms": "O5–H15", "length_ang": 1.174, "bond_order": 0.44}, {"atoms": "O9–H15", "length_ang": 1.248, "bond_order": 0.38}]}, {"point": "intermediate 2", "what": "an adduct", "molecules": "Si₂H₄OF₄ + H₃O⁺ + 3 H₂O", "free_energy_at_25_C_kJ_per_mol": {"ωB97M-V": 29.9, "PBE0-D3(BJ)": 38.2, "r²SCAN-D4": 33.7, "LC-ωPBE-D3(BJ)": 35.7, "CCSD(T)": 32.7, "ωB97M-V in C-PCM": 40.2}, "energy_without_thermal_terms_by_ωB97M-V_kJ_per_mol": -36.1, "centre": "Si2", "centre's_charge": 2.09, "centre's_neighbours": [{"atoms": "Si2–O5", "group": "OH(Si), which leaves", "length_ang": 1.863, "bond_order": 0.43, "charge": -0.84, "hydrogen_bonds_accepted": 0}, {"atoms": "Si2–F1", "group": "F", "length_ang": 1.644, "bond_order": 0.59, "charge": -0.61, "hydrogen_bonds_accepted": 0, "angle_from_the_leaving_atom": 178}, {"atoms": "Si2–F3", "group": "F", "length_ang": 1.618, "bond_order": 0.61, "charge": -0.57, "hydrogen_bonds_accepted": 1, "angle_from_the_leaving_atom": 89}, {"atoms": "Si2–F4", "group": "F", "length_ang": 1.615, "bond_order": 0.62, "charge": -0.58, "hydrogen_bonds_accepted": 0, "angle_from_the_leaving_atom": 86}, {"atoms": "Si2–F7", "group": "F", "length_ang": 1.615, "bond_order": 0.61, "charge": -0.58, "hydrogen_bonds_accepted": 0, "angle_from_the_leaving_atom": 86}]}, {"point": "saddle 3", "what": "Between the two ends of its descents, Si2–O5 breaks.", "unstable_mode_per_cm": "88i", "that_mode_mostly_changes": ["Si2–O5"], "free_energy_at_25_C_kJ_per_mol": {"ωB97M-V": 42.4, "PBE0-D3(BJ)": 54.6, "r²SCAN-D4": 45.7, "LC-ωPBE-D3(BJ)": 55.2, "CCSD(T)": 43.8, "ωB97M-V in C-PCM": 49.6}, "energy_without_thermal_terms_by_ωB97M-V_kJ_per_mol": -22.7, "centre": "Si2", "centre's_charge": 2.14, "centre's_neighbours": [{"atoms": "Si2–O5", "group": "OH(Si), which leaves", "length_ang": 2.409, "bond_order": 0.17, "charge": -0.86, "hydrogen_bonds_accepted": 1}, {"atoms": "Si2–F1", "group": "F", "length_ang": 1.599, "bond_order": 0.64, "charge": -0.58, "hydrogen_bonds_accepted": 0, "angle_from_the_leaving_atom": 179}, {"atoms": "Si2–F3", "group": "F", "length_ang": 1.578, "bond_order": 0.67, "charge": -0.56, "hydrogen_bonds_accepted": 0, "angle_from_the_leaving_atom": 78}, {"atoms": "Si2–F4", "group": "F", "length_ang": 1.579, "bond_order": 0.66, "charge": -0.56, "hydrogen_bonds_accepted": 0, "angle_from_the_leaving_atom": 78}, {"atoms": "Si2–F7", "group": "F", "length_ang": 1.584, "bond_order": 0.66, "charge": -0.56, "hydrogen_bonds_accepted": 0, "angle_from_the_leaving_atom": 79}]}, {"point": "the products' complex", "molecules": "SiHOF₄⁻ + SiH₄O + 2 H₃O⁺ + H₂O", "free_energy_at_25_C_kJ_per_mol": {"ωB97M-V": 29.9, "PBE0-D3(BJ)": 35.2, "r²SCAN-D4": 31.6, "LC-ωPBE-D3(BJ)": 32.4, "CCSD(T)": 37.5, "ωB97M-V in C-PCM": 50.3}, "energy_without_thermal_terms_by_ωB97M-V_kJ_per_mol": -43.6, "centre": "Si2", "centre's_charge": 2.06, "centre's_neighbours": [{"atoms": "Si2–O5", "group": "OH(Si), which leaves", "length_ang": 4.035, "bond_order": 0, "charge": -0.85, "hydrogen_bonds_accepted": 1}, {"atoms": "Si2–F1", "group": "F", "length_ang": 1.626, "bond_order": 0.61, "charge": -0.59, "hydrogen_bonds_accepted": 0}, {"atoms": "Si2–F3", "group": "F", "length_ang": 1.675, "bond_order": 0.54, "charge": -0.64, "hydrogen_bonds_accepted": 0}, {"atoms": "Si2–F4", "group": "F", "length_ang": 1.624, "bond_order": 0.61, "charge": -0.59, "hydrogen_bonds_accepted": 0}, {"atoms": "Si2–F7", "group": "F", "length_ang": 1.719, "bond_order": 0.48, "charge": -0.6, "hydrogen_bonds_accepted": 1}, {"atoms": "Si2–O9", "group": "OH", "length_ang": 1.677, "bond_order": 0.66, "charge": -0.83, "hydrogen_bonds_accepted": 1}]}], "barrier": {"at_25_C_kJ_per_mol": {"ωB97M-V": 42.4, "PBE0-D3(BJ)": 54.6, "r²SCAN-D4": 45.7, "LC-ωPBE-D3(BJ)": 55.2, "CCSD(T)": 46.7, "ωB97M-V in C-PCM": 54.1}, "range_over_the_methods_kJ_per_mol": 12.8, "that_range_as_percent_of_ωB97M-V's_barrier": 30, "by_ωB97M-V_it_runs": "from the separate reactants to saddle 3", "its_parts_by_ωB97M-V_kJ_per_mol": {"energy_in_a_vacuum": -38.9, "the_continuum": 16.3, "zero_point_energy": 13.7, "thermal_enthalpy": 2.9, "minus_T_times_entropy": 48.4}, "the_same_rise_by_the_structures'_B3LYP-D4_kJ_per_mol": 59.4, "the_same_rise_in_repeats_kJ_per_mol": {"ωB97M-V/def2-QZVPPD": 42.5, "ωB97M-V by Psi4": 42.1}}, "rates": [{"celsius": 25, "barrier_by_ωB97M-V_kJ_per_mol": 42.4, "log10_of_the_rate_per_second_with_1_mol_per_L_of_etchant_with_its_parts_together": {"ωB97M-V": 5.4, "PBE0-D3(BJ)": 3.2, "r²SCAN-D4": 4.8, "LC-ωPBE-D3(BJ)": 3.1, "CCSD(T)": 4.6, "ωB97M-V in C-PCM": 3.3}}, {"celsius": 80, "barrier_by_ωB97M-V_kJ_per_mol": 51.6, "log10_of_the_rate_per_second_with_1_mol_per_L_of_etchant_with_its_parts_together": {"ωB97M-V": 5.2, "PBE0-D3(BJ)": 3.4, "r²SCAN-D4": 4.8, "LC-ωPBE-D3(BJ)": 3.3, "CCSD(T)": 4.5, "ωB97M-V in C-PCM": 3.3}}], "another_path": {"mechanism": "associative: the centre takes a new group, and the bond breaks afterwards", "points": ["the reactants' complex", "saddle 1", "intermediate 1", {"point": "saddle 4", "what": "Between the two ends of its descents, Si2–O5 breaks and H18 moves from O11 to O5.", "unstable_mode_per_cm": "80i", "that_mode_mostly_changes": ["Si2–O5"], "free_energy_at_25_C_kJ_per_mol": {"ωB97M-V": 45.6, "PBE0-D3(BJ)": 54.8, "r²SCAN-D4": 47.5, "LC-ωPBE-D3(BJ)": 55.9, "CCSD(T)": 47.0, "ωB97M-V in C-PCM": 52.9}, "energy_without_thermal_terms_by_ωB97M-V_kJ_per_mol": -16.8, "centre": "Si2", "centre's_charge": 2.15, "centre's_neighbours": [{"atoms": "Si2–O5", "group": "OH(Si), which leaves", "length_ang": 2.405, "bond_order": 0.17, "charge": -0.86, "hydrogen_bonds_accepted": 1}, {"atoms": "Si2–F1", "group": "F", "length_ang": 1.582, "bond_order": 0.66, "charge": -0.56, "hydrogen_bonds_accepted": 0, "angle_from_the_leaving_atom": 77}, {"atoms": "Si2–F3", "group": "F", "length_ang": 1.579, "bond_order": 0.67, "charge": -0.56, "hydrogen_bonds_accepted": 0, "angle_from_the_leaving_atom": 78}, {"atoms": "Si2–F4", "group": "F", "length_ang": 1.599, "bond_order": 0.64, "charge": -0.58, "hydrogen_bonds_accepted": 0, "angle_from_the_leaving_atom": 178}, {"atoms": "Si2–F7", "group": "F", "length_ang": 1.581, "bond_order": 0.67, "charge": -0.56, "hydrogen_bonds_accepted": 0, "angle_from_the_leaving_atom": 80}], "other_changing_bonds": [{"atoms": "O5–H18", "length_ang": 1.026, "bond_order": 0.65}, {"atoms": "O11–H18", "length_ang": 1.545, "bond_order": 0.18}]}, "the products' complex"], "barrier_at_25_C_kJ_per_mol": {"ωB97M-V": 45.6, "PBE0-D3(BJ)": 54.8, "r²SCAN-D4": 47.5, "LC-ωPBE-D3(BJ)": 55.9, "CCSD(T)": 47.0, "ωB97M-V in C-PCM": 52.9}}, "other_minima": [{"point": "intermediate 3", "what": "an adduct", "molecules": "Si₂H₆O₂F₄ + H₃O⁺ + 2 H₂O", "free_energy_at_25_C_kJ_per_mol": {"ωB97M-V": 24.5, "PBE0-D3(BJ)": 41.4, "r²SCAN-D4": 32.7, "LC-ωPBE-D3(BJ)": 32.1, "CCSD(T)": 34.7, "ωB97M-V in C-PCM": 49.1}, "energy_without_thermal_terms_by_ωB97M-V_kJ_per_mol": -62.6, "centre": "Si2", "centre's_charge": 2.01, "centre's_neighbours": [{"atoms": "Si2–O5", "group": "OH(Si), which leaves", "length_ang": 1.888, "bond_order": 0.4, "charge": -0.82, "hydrogen_bonds_accepted": 0}, {"atoms": "Si2–F1", "group": "F", "length_ang": 1.685, "bond_order": 0.5, "charge": -0.59, "hydrogen_bonds_accepted": 1, "angle_from_the_leaving_atom": 87}, {"atoms": "Si2–F3", "group": "F", "length_ang": 1.672, "bond_order": 0.52, "charge": -0.61, "hydrogen_bonds_accepted": 0, "angle_from_the_leaving_atom": 85}, {"atoms": "Si2–F4", "group": "F", "length_ang": 1.654, "bond_order": 0.56, "charge": -0.62, "hydrogen_bonds_accepted": 0, "angle_from_the_leaving_atom": 175}, {"atoms": "Si2–F7", "group": "F", "length_ang": 1.657, "bond_order": 0.56, "charge": -0.62, "hydrogen_bonds_accepted": 0, "angle_from_the_leaving_atom": 90}, {"atoms": "Si2–O9", "group": "OH₂", "length_ang": 1.894, "bond_order": 0.4, "charge": -0.68, "hydrogen_bonds_accepted": 0, "angle_from_the_leaving_atom": 87}]}, {"point": "intermediate 4", "what": "an adduct", "molecules": "Si₂H₅O₂F₄⁻ + 2 H₃O⁺ + H₂O", "free_energy_at_25_C_kJ_per_mol": {"ωB97M-V": 28.7, "PBE0-D3(BJ)": 43.5, "r²SCAN-D4": 31.8, "LC-ωPBE-D3(BJ)": 34.0, "CCSD(T)": 40.8, "ωB97M-V in C-PCM": 52.7}, "energy_without_thermal_terms_by_ωB97M-V_kJ_per_mol": -47.8, "centre": "Si2", "centre's_charge": 1.99, "centre's_neighbours": [{"atoms": "Si2–O5", "group": "O(Si), which leaves", "length_ang": 1.76, "bond_order": 0.52, "charge": -0.96, "hydrogen_bonds_accepted": 1}, {"atoms": "Si2–F1", "group": "F", "length_ang": 1.671, "bond_order": 0.55, "charge": -0.63, "hydrogen_bonds_accepted": 0, "angle_from_the_leaving_atom": 172}, {"atoms": "Si2–F3", "group": "F", "length_ang": 1.682, "bond_order": 0.52, "charge": -0.62, "hydrogen_bonds_accepted": 0, "angle_from_the_leaving_atom": 89}, {"atoms": "Si2–F4", "group": "F", "length_ang": 1.675, "bond_order": 0.53, "charge": -0.64, "hydrogen_bonds_accepted": 0, "angle_from_the_leaving_atom": 89}, {"atoms": "Si2–F7", "group": "F", "length_ang": 1.71, "bond_order": 0.49, "charge": -0.57, "hydrogen_bonds_accepted": 1, "angle_from_the_leaving_atom": 94}, {"atoms": "Si2–O9", "group": "OH₂", "length_ang": 1.949, "bond_order": 0.35, "charge": -0.67, "hydrogen_bonds_accepted": 0, "angle_from_the_leaving_atom": 87}], "imaginary_modes_counted_as_real_per_cm": ["12i"]}], "ways_into_side_wells": [{"from": "intermediate 1", "to": "intermediate 4", "point": "saddle 5", "what": "Between the two ends of its descents, Si2–O9 forms.", "unstable_mode_per_cm": "52i", "that_mode_mostly_changes": ["Si2–O9"], "free_energy_at_25_C_kJ_per_mol": {"ωB97M-V": 44.0, "PBE0-D3(BJ)": 54.0, "r²SCAN-D4": 45.3, "LC-ωPBE-D3(BJ)": 48.7, "CCSD(T)": 55.6, "ωB97M-V in C-PCM": 66.8}, "energy_without_thermal_terms_by_ωB97M-V_kJ_per_mol": -31.5, "centre": "Si2", "centre's_charge": 2.04, "centre's_neighbours": [{"atoms": "Si2–O5", "group": "O(Si), which leaves", "length_ang": 1.711, "bond_order": 0.6, "charge": -0.97, "hydrogen_bonds_accepted": 1}, {"atoms": "Si2–F1", "group": "F", "length_ang": 1.626, "bond_order": 0.59, "charge": -0.6, "hydrogen_bonds_accepted": 0, "angle_from_the_leaving_atom": 107}, {"atoms": "Si2–F3", "group": "F", "length_ang": 1.674, "bond_order": 0.54, "charge": -0.63, "hydrogen_bonds_accepted": 0, "angle_from_the_leaving_atom": 88}, {"atoms": "Si2–F4", "group": "F", "length_ang": 1.647, "bond_order": 0.59, "charge": -0.61, "hydrogen_bonds_accepted": 0, "angle_from_the_leaving_atom": 148}, {"atoms": "Si2–F7", "group": "F", "length_ang": 1.683, "bond_order": 0.53, "charge": -0.62, "hydrogen_bonds_accepted": 0, "angle_from_the_leaving_atom": 88}, {"atoms": "Si2–O9", "group": "OH₂", "length_ang": 2.9, "bond_order": 0.06, "charge": -0.67, "hydrogen_bonds_accepted": 1, "angle_from_the_leaving_atom": 75}]}, {"from": "intermediate 4", "to": "intermediate 3", "point": "saddle 6", "what": "Between the two ends of its descents, H17 moves from O8 to O5.", "unstable_mode_per_cm": "458i", "that_mode_mostly_changes": ["O5–H17", "O8–H17"], "free_energy_at_25_C_kJ_per_mol": {"ωB97M-V": 33.5, "PBE0-D3(BJ)": 46.9, "r²SCAN-D4": 35.0, "LC-ωPBE-D3(BJ)": 38.9, "CCSD(T)": 47.4, "ωB97M-V in C-PCM": 57.0}, "energy_without_thermal_terms_by_ωB97M-V_kJ_per_mol": -40.7, "centre": "Si2", "centre's_charge": 2.01, "centre's_neighbours": [{"atoms": "Si2–O5", "group": "O(Si), which leaves", "length_ang": 1.785, "bond_order": 0.49, "charge": -0.91, "hydrogen_bonds_accepted": 1}, {"atoms": "Si2–F1", "group": "F", "length_ang": 1.644, "bond_order": 0.57, "charge": -0.62, "hydrogen_bonds_accepted": 0, "angle_from_the_leaving_atom": 96}, {"atoms": "Si2–F3", "group": "F", "length_ang": 1.658, "bond_order": 0.55, "charge": -0.62, "hydrogen_bonds_accepted": 0, "angle_from_the_leaving_atom": 88}, {"atoms": "Si2–F4", "group": "F", "length_ang": 1.664, "bond_order": 0.56, "charge": -0.62, "hydrogen_bonds_accepted": 0, "angle_from_the_leaving_atom": 168}, {"atoms": "Si2–F7", "group": "F", "length_ang": 1.672, "bond_order": 0.53, "charge": -0.61, "hydrogen_bonds_accepted": 0, "angle_from_the_leaving_atom": 87}, {"atoms": "Si2–O9", "group": "OH₂", "length_ang": 2.184, "bond_order": 0.23, "charge": -0.65, "hydrogen_bonds_accepted": 1, "angle_from_the_leaving_atom": 84}], "other_changing_bonds": [{"atoms": "O5–H17", "length_ang": 1.215, "bond_order": 0.4}, {"atoms": "O8–H17", "length_ang": 1.201, "bond_order": 0.42}]}], "net_reaction": {"about": "That bond's reaction with the neutral reagent, between separate molecules in the continuum with no explicit water, each at 1 mol/L but for water, which is pure. Against eight measured equilibria, ωB97M-V's net reactions are 28 kJ/mol (109%) too favourable for the four in which HF replaces a borate's OH, and 6 (47%) off on average for the rest. Against the NBS tables (Wagman et al., J. Phys. Chem. Ref. Data 11, Suppl. 2, 1982), ωB97M-V in SMD hydrates a lone HF 14 kJ/mol (43%) too weakly, and a water 4 kJ/mol (16%) too strongly, which by itself makes the side with HF too high.", "smiles": "F + F[Si](F)(F)O[SiH3] >> F[Si](F)(F)F + O[SiH3]", "free_energy_at_25_C_kJ_per_mol": {"ωB97M-V": -10.3, "PBE0-D3(BJ)": -9.0, "r²SCAN-D4": -14.7, "LC-ωPBE-D3(BJ)": -5.9, "CCSD(T)": -10.4, "ωB97M-V in C-PCM": -7.1}, "energy_without_thermal_terms_by_ωB97M-V_kJ_per_mol": -5.2}, "other_saddles_or_held_points": {"about": "These are the structures' own B3LYP-D4 energies, with no thermal terms, above the reactants' complex. None is on the paths above.", "list": [{"between": ["the products' complex", "intermediate 3"], "is_a_saddle": true, "energy_kJ_per_mol": 6.1, "changing_bonds_ang": ["Si–O 2.24"]}, {"between": ["intermediate 3", "an adduct"], "is_a_saddle": true, "energy_kJ_per_mol": 10.4, "changing_bonds_ang": ["O–H 1.24", "O–H 1.18"]}, {"between": ["the products' complex", "an adduct"], "is_a_saddle": true, "energy_kJ_per_mol": 20.7, "changing_bonds_ang": ["Si–O 2.56"]}]}, "starts_in_the_search": 9411, "doubts": ["Some of these results are doubtful; see the notes after them."], "series": ["Si–OSiH₃, with OH or F on the centre, in which what changes is the number of F groups on the centre", "Si–OSiH₃, with F or OSiH₃ on the centre, in which what changes is the number of OSiH₃ groups on the centre", "SiF₃ bound to another Si through O, in which what changes is the group that leaves", "Si–OSiH₃, with F or CH₃ on the centre, in which what changes is the number of CH₃ groups on the centre", "SiF₃ bound to SiH₃ through a bridge, in which what changes is the bridge", "SiF₃–OSiH₃ with each etchant"], "structures_ang": {"the separate cluster": ["F -0.840 -1.371 2.127", "Si -1.008 -0.107 1.184", "F -0.867 1.173 2.108", "F -2.503 -0.129 0.655", "O 0.038 -0.112 0.014", "Si 1.081 0.096 -1.262", "H 1.416 1.532 -1.351", "H 0.395 -0.367 -2.486", "H 2.287 -0.714 -0.989"], "the reactants' complex": ["F -0.428 -1.230 1.124", "Si -1.819 -0.483 1.250", "F -2.420 -0.929 2.650", "F -2.785 -1.086 0.147", "O -1.693 1.086 1.189", "Si -1.623 2.586 0.469", "F -0.689 0.351 -1.567", "O 1.993 -2.169 -0.898", "O 1.737 0.414 -0.643", "O -0.387 -1.904 -2.232", "O 1.915 1.216 1.761", "H -2.569 2.620 -0.665", "H -2.018 3.562 1.506", "H -0.238 2.838 0.024", "H -0.607 -0.670 -1.885", "H 1.981 -2.679 -0.070", "H 1.928 -0.581 -0.681", "H 2.768 -2.488 -1.390", "H 1.776 0.732 0.343", "H 0.802 0.520 -0.982", "H 0.450 -2.163 -1.769", "H -1.083 -2.486 -1.885", "H 1.297 0.779 2.369", "H 1.714 2.164 1.833"], "saddle 1": ["F 1.863 -2.816 -3.218", "Si 0.932 -2.059 -2.133", "F 0.467 -3.323 -1.279", "F -0.187 -1.491 -3.117", "O 1.958 -1.029 -1.474", "Si 2.192 0.179 -0.355", "F -0.510 -1.102 -0.665", "O -1.038 2.511 0.742", "O -0.583 0.706 2.792", "O -1.757 0.930 -1.144", "O -0.729 -1.546 1.764", "H 1.323 1.333 -0.669", "H 1.916 -0.332 1.004", "H 3.614 0.570 -0.471", "H -0.655 -1.413 0.748", "H -0.229 3.000 0.512", "H -1.698 3.190 0.966", "H -1.477 1.609 -0.423", "H 0.308 0.864 3.145", "H -0.718 1.388 2.088", "H -1.216 0.047 -0.980", "H -1.502 1.291 -2.013", "H -1.604 -1.928 1.955", "H -0.670 -0.579 2.224"], "intermediate 1": ["F -3.190 -0.029 1.240", "Si -1.783 -0.860 0.850", "F -1.114 -0.401 2.269", "F -2.602 -2.260 0.788", "O -1.556 0.067 -0.524", "Si -2.448 1.394 -1.065", "F -0.349 -1.725 0.491", "O 1.454 0.814 2.714", "O 2.519 0.342 -1.409", "O 2.071 -0.831 0.909", "O 0.266 -0.561 -2.253", "H -1.736 1.845 -2.280", "H -3.826 0.984 -1.405", "H -2.440 2.460 -0.042", "H 0.510 0.594 2.826", "H 2.568 1.314 -1.402", "H 1.867 0.631 3.574", "H 1.893 -0.131 1.667", "H 3.296 0.037 -1.910", "H 1.178 -0.195 -1.952", "H 2.326 -0.342 0.066", "H 1.187 -1.254 0.728", "H 0.341 -1.529 -2.351", "H -0.429 -0.365 -1.527"], "saddle 2": ["F -1.150 -0.143 3.648", "Si -0.299 0.366 2.321", "F 0.785 1.128 3.263", "F -1.625 1.034 1.677", "O 0.617 0.972 0.892", "Si 2.251 1.422 0.818", "F 0.058 -1.172 1.896", "O 1.313 -0.992 -2.081", "O -0.538 1.088 -1.233", "O -2.425 -0.819 -1.086", "O -0.289 -2.226 -0.601", "H 2.441 2.723 1.490", "H 3.058 0.365 1.460", "H 2.550 1.530 -0.624", "H 0.029 1.040 -0.123", "H 1.369 -1.353 -2.982", "H -1.324 0.475 -1.230", "H 0.410 -1.753 -1.235", "H 0.882 -0.121 -2.170", "H -0.868 1.984 -1.414", "H -3.059 -0.735 -0.353", "H -2.951 -1.054 -1.869", "H -1.180 -1.775 -0.786", "H -0.054 -1.984 0.322"], "intermediate 2": ["F -3.269 -0.588 -0.592", "Si -1.989 0.291 -0.053", "F -1.575 -0.808 1.060", "F -1.265 0.258 -1.496", "O -0.544 1.331 0.498", "Si -0.461 2.382 1.854", "F -2.924 1.501 0.467", "O 1.076 -1.681 1.709", "O 1.745 -1.448 -0.739", "O 1.574 1.197 -0.949", "O -0.138 -2.414 -2.181", "H -1.056 3.680 1.485", "H 0.980 2.502 2.145", "H -1.208 1.717 2.935", "H 0.298 1.286 -0.090", "H 0.128 -1.460 1.732", "H 1.484 -1.592 0.251", "H 1.142 -2.580 2.070", "H 1.748 -0.457 -0.887", "H 1.002 -1.844 -1.330", "H 2.332 1.680 -0.577", "H 1.441 1.555 -1.844", "H -0.698 -1.674 -2.471", "H 0.176 -2.834 -2.999"], "saddle 3": ["F -3.307 -0.657 -1.097", "Si -2.102 0.023 -0.296", "F -1.604 -1.172 0.606", "F -1.185 0.535 -1.475", "O -0.262 1.040 0.881", "Si -0.429 2.244 2.042", "F -2.854 1.166 0.503", "O 1.249 -1.362 1.629", "O 1.668 -1.406 -0.886", "O 1.718 1.223 -0.953", "O -0.454 -2.271 -2.062", "H -1.009 3.468 1.445", "H 0.910 2.543 2.600", "H -1.322 1.692 3.080", "H 0.473 1.165 0.221", "H 0.591 -0.639 1.624", "H 1.506 -1.498 0.130", "H 0.794 -2.127 2.016", "H 1.727 -0.412 -1.040", "H 0.836 -1.754 -1.373", "H 2.563 1.608 -0.666", "H 1.478 1.692 -1.769", "H -0.565 -1.874 -2.941", "H -0.419 -3.228 -2.220"], "the products' complex": ["F 2.454 0.407 1.662", "Si 2.562 0.268 0.045", "F 3.239 1.795 -0.076", "F 3.908 -0.423 -0.546", "O -0.906 0.857 2.022", "Si -1.266 2.140 0.997", "F 1.844 -1.290 0.161", "O -0.489 -1.550 1.265", "O 1.291 0.701 -0.959", "O -0.275 -0.687 -2.343", "O -2.052 -1.801 -0.812", "H -1.727 1.499 -0.250", "H -2.336 2.965 1.601", "H -0.061 2.968 0.768", "H -2.308 -2.704 -1.069", "H 0.426 -1.528 0.860", "H -1.139 -1.708 0.504", "H -0.668 -0.601 1.611", "H -0.573 1.037 2.917", "H 1.323 1.606 -1.308", "H 0.236 -1.385 -2.793", "H 0.380 -0.137 -1.738", "H -0.985 -1.137 -1.769", "H -2.880 -1.294 -0.749"], "saddle 4": ["F 1.366 2.214 0.738", "Si 0.882 2.052 -0.760", "F -0.536 1.398 -0.999", "F 0.606 3.573 -1.165", "O 1.273 -0.221 -0.076", "Si 2.737 -0.650 0.646", "F 1.997 1.633 -1.800", "O -2.260 -1.696 -0.692", "O -1.851 1.627 1.975", "O -0.980 -0.665 1.311", "O 0.279 -1.739 -1.891", "H 2.567 -0.489 2.106", "H 3.026 -2.058 0.296", "H 3.807 0.242 0.151", "H -0.090 -0.487 0.886", "H -2.932 -1.118 -1.091", "H -2.709 -2.543 -0.529", "H 0.942 -0.820 -0.840", "H -2.326 2.061 1.248", "H -2.478 1.614 2.718", "H -1.555 -1.068 0.572", "H -1.377 0.252 1.584", "H 0.277 -1.342 -2.776", "H -0.664 -1.770 -1.612"], "intermediate 3": ["F -1.678 0.555 1.061", "Si -0.448 -0.186 1.943", "F 0.872 -1.011 2.554", "F -1.493 -0.829 3.052", "O 0.743 0.394 0.598", "Si 2.382 -0.084 0.439", "F -0.139 1.191 2.811", "O 0.105 2.310 -1.115", "O -0.769 -1.701 0.853", "O -1.883 0.713 -1.551", "O -0.662 -1.541 -1.807", "H 2.823 0.616 -0.785", "H 3.150 0.369 1.613", "H 2.421 -1.545 0.264", "H -1.113 -2.265 -2.274", "H -0.126 3.182 -0.752", "H 0.796 2.470 -1.780", "H 0.464 1.159 0.006", "H -0.690 -1.656 -0.145", "H -0.337 -2.523 1.143", "H -2.070 0.631 -0.578", "H -1.149 1.414 -1.573", "H -1.432 -0.173 -1.788", "H 0.231 -1.490 -2.190"], "intermediate 4": ["F 0.434 -0.327 -3.365", "Si -0.169 -0.090 -1.826", "F -1.617 -0.824 -2.268", "F 1.214 0.743 -1.382", "O -0.896 0.355 -0.286", "Si -2.403 -0.078 0.290", "F 0.462 -1.568 -1.240", "O 0.795 -2.200 1.191", "O -0.896 1.579 -2.522", "O 0.495 1.613 1.320", "O 2.059 -0.266 2.285", "H -2.556 -1.548 0.346", "H -3.482 0.524 -0.525", "H -2.461 0.474 1.665", "H 0.668 -1.960 0.216", "H -0.095 1.082 0.586", "H 2.990 -0.208 2.008", "H 1.298 -3.035 1.239", "H -0.470 1.916 -3.329", "H -0.946 2.323 -1.896", "H 1.007 2.308 0.870", "H 1.151 0.955 1.716", "H 2.073 -0.314 3.258", "H 1.343 -1.455 1.648"], "saddle 5": ["F 1.016 -0.291 3.688", "Si -0.037 -0.008 2.482", "F -0.270 -1.610 2.055", "F -1.524 -0.026 3.190", "O 0.884 0.176 1.052", "Si 1.544 1.572 0.399", "F -0.043 1.668 2.636", "O 1.183 -1.930 -0.297", "O -1.998 0.473 0.400", "O 0.329 -1.247 -2.643", "O -1.395 0.610 -2.030", "H 2.293 1.103 -0.790", "H 0.488 2.515 -0.026", "H 2.472 2.215 1.354", "H 0.846 -1.731 -1.239", "H -0.078 -1.960 -3.166", "H 1.065 -1.059 0.274", "H 0.597 -2.603 0.099", "H -2.684 -0.200 0.545", "H -2.405 1.309 0.683", "H -0.997 1.484 -2.202", "H 1.063 -0.908 -3.185", "H -0.710 -0.101 -2.276", "H -1.640 0.549 -1.005"], "saddle 6": ["F 0.881 -0.381 3.124", "Si -0.290 -0.002 2.035", "F -0.362 -1.470 1.268", "F -1.583 -0.411 3.000", "O 0.832 0.541 0.758", "Si 1.370 2.113 0.466", "F -0.459 1.606 2.461", "O 1.962 -1.143 -0.551", "O -1.844 0.504 0.587", "O 0.009 -1.987 -2.191", "O -1.095 0.286 -1.921", "H 0.237 2.975 0.073", "H 2.070 2.656 1.648", "H 2.316 1.973 -0.664", "H 1.301 -1.565 -1.165", "H 0.256 -2.211 -3.105", "H 1.385 -0.332 0.119", "H 2.312 -1.849 0.019", "H -2.616 -0.080 0.702", "H -2.184 1.406 0.731", "H -1.874 0.384 -2.501", "H -0.533 -2.729 -1.870", "H -1.402 0.373 -0.960", "H -0.689 -0.656 -2.063"]}, "notes_on_the_results": {"doubts": ["For saddle 2: Psi4's energy in water changes by 0.03 eV on another tiling of its cavity."]}, "run_times": ["search by a learned potential (OrbMol-v2) plus a model of solvation (24 atoms): 714 s on 32 vCPUs (AMD EPYC).", "convergence of saddles, with the descents to their ends, by B3LYP-D4 in C-PCM water, in PySCF, 9 runs (24 atoms): 352 to 960 s each on 8 vCPUs (AMD EPYC).", "relaxation of the lowest candidates by B3LYP-D4 in C-PCM water, in PySCF, 8 runs (24 atoms): 94 to 603 s each on 8 vCPUs (AMD EPYC).", "vibrations by B3LYP-D4 in C-PCM water, in PySCF, 12 runs (24 atoms): 609 to 841 s each on 16 vCPUs (AMD EPYC, Intel Xeon).", "def2-TZVPD single points in PySCF, in four functionals in SMD water, and in ωB97M-V also in C-PCM and a vacuum, 21 runs (2 to 24 atoms): 11 to 928 s each on 4 vCPUs (AMD EPYC, Intel Xeon).", "search by a learned potential (OrbMol-v2) plus a model of solvation, 4 runs (2 to 9 atoms): 11 to 175 s each on 4 vCPUs (AMD EPYC, Intel Xeon).", "relaxation of the lowest candidates by B3LYP-D4 in C-PCM water, in PySCF, 9 runs (2 to 15 atoms): 12 to 165 s each on 4 vCPUs (AMD EPYC, Intel Xeon).", "vibrations by B3LYP-D4 in C-PCM water, in PySCF, 5 runs (2 to 15 atoms): 7 to 311 s each on 4 vCPUs (AMD EPYC).", "search by a learned potential (OrbMol-v2) plus a model of solvation, 2 runs (15 atoms): 225 to 392 s each on 16 vCPUs (AMD EPYC, Intel Xeon).", "ωB97M-V/def2-QZVPPD single point in SMD water, in PySCF, 12 runs (24 atoms): 152 to 1,252 s each on 16 vCPUs (AMD EPYC, Intel Xeon).", "ωB97M-V/def2-QZVPPD single point in SMD water, in PySCF, 2 runs (9 to 15 atoms): 65 to 108 s each on 4 vCPUs (AMD EPYC)."]}